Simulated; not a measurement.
{"formula": "VTe2", "space_group": "P6_3/mmc", "property": "altermagnetism and spin splitting", "method": {"name": "r²SCAN+rVV10", "program": "dft", "known_error": "Its classing of a given order agreed with a second analysis for all 137 antiferromagnets in our tests, so it is as sure as the calculated order and structure."}, "notes": ["These values belong to the calculated collinear order, which may well not be the real one, and another order would have others.", "The values leave out spin–orbit coupling.", "The remaining notes are on the crystal's structure and ground state.", "r²SCAN+rVV10 can give a metal moments that are too large, or that the real one lacks, and can choose the wrong order."], "caution": "The crystal's structure or ground state is in some doubt; see the notes after the results.", "structure": {"cell": {"a": 3.665, "c": 13.235}, "sites": [["V", "2b", 0, 0, 0.25], ["Te", "4f", "1/3", "2/3", 0.1216]], "relaxed_in": "r²SCAN+rVV10", "starting_structure": "a calculated one from the Alexandria database"}, "values": {"is_altermagnet": false, "largest_spin_moment_within_a_sphere_μB": 1.36}, "ground_state": {"method": "r²SCAN+rVV10", "program": "dft", "energy_above_hull_meV_per_atom": 139, "magnetic_order": "antiferromagnetic"}, "notes_on_the_results": {"notes": ["In the calculated order, spins are parallel out to 6.35 Å, and opposed in all of the V–V pairs at 6.62 Å and in none at 7.33 Å. The real crystal's pattern can be another.", "It isn't an altermagnet, since an inversion takes one spin's atoms to the other's, which makes the two spins' bands the same at every k-point. None of the orders that were searched is one.", "The remaining notes are on the crystal's structure and ground state.", "The crystal lies 139 meV per atom above another structure of this formula, one built by analogy with a form of MnTe₂, in space group Pa-3.", "Another structure of this formula, one from the Materials Project in space group P-3m1, lies 35 meV per atom below the crystal.", "The V ions lie on a symmetry axis and, by a rough count from the net moment, may have their d level partly filled, and no run started from a Jahn–Teller distortion that alternates from ion to ion. So r²SCAN+rVV10 could have missed a gap that needs such a distortion, or an order of the orbitals or charges."]}}